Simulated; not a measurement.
{"formula": "KTlOs2O8", "space_group": "C2/m", "property": "altermagnetism and spin splitting", "method": {"name": "r²SCAN", "program": "dft", "known_error": "Its classing of a given order agreed with a second analysis for all 137 antiferromagnets in our tests, so it is as sure as the calculated order and structure."}, "notes": ["The values leave out spin–orbit coupling.", "The remaining notes are on the crystal's structure and ground state.", "r²SCAN can choose the wrong magnetic order, or give one to a crystal that really has none."], "caution": "The crystal's structure or ground state is in some doubt; see the notes after the results.", "values": {"is_altermagnet": false, "largest_spin_moment_within_a_sphere_μB": 0.29}, "structure": {"cell": {"a": 10.564, "b": 6.218, "c": 8.141, "beta": 90.04}, "sites": [["K", "2a", 0, 0, 0], ["Tl", "2c", 0, 0, 0.5], ["Os", "4i", 0.3378, 0, 0.1784], ["O", "4i", 0.1823, 0, 0.2505], ["O", "4i", 0.3557, 0, 0.9666], ["O", "8j", 0.096, 0.2589, 0.754]], "relaxed_in": "r²SCAN", "starting_structure": "a calculated one from the Alexandria database"}, "ground_state": {"method": "r²SCAN", "program": "dft", "energy_above_hull_meV_per_atom": 80, "magnetic_order": "antiferromagnetic"}, "notes_on_the_results": {"notes": ["In the calculated order, spins are opposed in all of the Os–Os pairs at 4.49 Å and in all at 4.64 Å. The real crystal's pattern can be another.", "It isn't an altermagnet, since an inversion takes one spin's atoms to the other's, which makes the two spins' bands the same at every k-point. None of the orders that were searched is one.", "The remaining notes are on the crystal's structure and ground state.", "The crystal's relaxation began in space group P-3m1 with 12 atoms in the primitive cell, and didn't keep that symmetry.", "Against the structure on which the magnetic orders were first compared, the lowest one's relaxation strains the crystal by up to 2.2% and shifts atoms by up to 0.24 Å.", "Where a spin is spread over several atoms, as here, the gap in r²SCAN was typically about half of HSE06's in our tests."]}}